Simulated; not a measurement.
{"material": "amorphous Dy₂Hf₂O₇ on GaN", "family": "amorphous insulators on GaN and silicon carbide", "design": {"channel": "GaN", "host": "Hf", "guest": "Dy", "share": 0.5, "nitrogen": 0}, "what": "one periodic stack of partly crystallised Dy₂Hf₂O₇ and GaN(0001), with two interfaces", "formula": "Dy18Ga120Hf18H18N120O72", "method": "Quenched from the melt with the learned potential PET-MAD, and partly relaxed in r²SCAN (our DFT code) with the channel's inner planes held. The barriers use this stack's line-up, HSE06 edges for the channel, and dielectric-dependent PBE0 edges for the vibrating glass. The channel is two mirrored halves, whose backs are capped with hydrogen and face each other across a gap.", "check_against_measurements": {"summary": "Barriers for holes were compared with 18 photoemission values from three groups, mostly of simple oxides on GaN. A change of insulator within one group's values was 0.63 eV off, against 1.03 eV for predicting no change, but among the metal oxides alone it was hardly better than predicting no change. Barriers for electrons failed the same check (1.6 eV off, no better than no change), and oxynitrides, the interface's own dipole and the other properties are unchecked.", "properties": {"barrier for holes": {"bar": "missed, with an error in a change of 0.63 eV, where 0.5 was allowed and predicting no change gives 1.03", "least_change_taken_as_resolved": "0.65 eV"}}, "failed": {"barrier for electrons": "an error in a change of 1.63 eV, against a bar of 0.50 and 1.60 for predicting no change"}}, "known_limit": "Against 12 measured cases on GaN and SiC, ten of this method's conduction edges were within about 0.8 eV, as often high as low. MgO's was about 3 eV too low, and that of an oxide of Al and Ti 1.5 eV too high. So a change in the barrier for electrons between insulators was no better than predicting none. Where our DFT code holds a lanthanide's 4f shell in the core, it uses pslibrary's PAW files with an added f projector. That projector was set by agreement with VASP, so a repeat in VASP isn't wholly independent.", "caveats": ["The learned potential treated Dy as Y. DFT has Dy with its 4f shell in the core, so the edges leave out any 4f levels.", "By our own rule, a cell is partly crystallised if its cations' strongest Bragg peak is over half a perfect crystal's. Glassy ones have 0.15 to 0.4 of it, and some lie between.", "The hybrid's gaps of these glasses can miss those of real films by about 2 eV either way. Silica's is 9.9 eV against a measured 8.9 (Afanas'ev and Stesmans, 2000), and MgO's barriers on GaN are 2.3 eV for holes and 0.1 for electrons, against a measured 1.2 and 2.8 (Supardan and colleagues, 2019)."], "against_photoemission": "This very pair wasn't compared. In the check's HfO₂ on GaN, the barrier for holes is 0.31 eV above the median of 2 series of measurements (whose values span 1.3 eV). This design may miss by another amount.", "quench_ps": 13.8, "partly_crystallised": true, "strongest_bragg_peak_of_the_cations": 0.561, "barriers_ev": {"electrons": 1.726, "holes": 1.192}, "r2scan_gap_at_one_k_point_ev": 2.364, "largest_force_left_ev_angstrom": 0.065, "structure_from_learned_potential": {"lattice_angstrom": [[9.567, 5.524, 0.0], [-9.567, 5.524, 0.0], [0.0, 0.0, 44.911]], "sites_fractional": [["Ga", 0.0032, 0.5018, 0.6252], ["Ga", 0.1749, 0.834, 0.6261], ["Ga", 0.9983, 0.9998, 0.6265], ["Ga", 0.1629, 0.3346, 0.6237], ["Ga", 0.3388, 0.6669, 0.6243], ["Ga", 0.3297, 0.1734, 0.624], ["Ga", 0.5022, 0.5011, 0.6241], ["Ga", 0.6684, 0.829, 0.625], ["Ga", 0.5063, 0.996, 0.6233], ["Ga", 0.6536, 0.3213, 0.6249], ["Ga", 0.8335, 0.6647, 0.6265], ["Ga", 0.8321, 0.17, 0.6233], ["N", 0.1697, 0.6673, 0.6106], ["N", 0.338, 0.0054, 0.6121], ["N", 0.1613, 0.1655, 0.6102], ["N", 0.3341, 0.4985, 0.6102], ["N", 0.5034, 0.8302, 0.6092], ["N", 0.4972, 0.3336, 0.6094], ["N", 0.6698, 0.6649, 0.61], ["N", 0.8328, 0.9999, 0.6112], ["N", 0.665, 0.1643, 0.6088], ["N", 0.8292, 0.494, 0.6127], ["N", 0.0038, 0.8328, 0.6125], ["N", 0.9997, 0.3365, 0.6095], ["Ga", 0.167, 0.6667, 0.5671], ["Ga", 0.3339, 0.0008, 0.5676], ["Ga", 0.1655, 0.1662, 0.5669], ["Ga", 0.3336, 0.4999, 0.5669], ["Ga", 0.5007, 0.8327, 0.5664], ["Ga", 0.4999, 0.3335, 0.5665], ["Ga", 0.6673, 0.6665, 0.5669], ["Ga", 0.8333, 0.9997, 0.5675], ["Ga", 0.6666, 0.1666, 0.5662], ["Ga", 0.8327, 0.4991, 0.568], ["Ga", 0.0005, 0.8333, 0.5681], ["Ga", 0.0001, 0.3342, 0.5665], ["N", 0.0, 0.5, 0.5527], ["N", 0.1667, 0.8333, 0.5527], ["N", 0.0, 0.0, 0.5527], ["N", 0.1667, 0.3333, 0.5527], ["N", 0.3333, 0.6667, 0.5527], ["N", 0.3333, 0.1667, 0.5527], ["N", 0.5, 0.5, 0.5527], ["N", 0.6667, 0.8333, 0.5527], ["N", 0.5, 0.0, 0.5527], ["N", 0.6667, 0.3333, 0.5527], ["N", 0.8333, 0.6667, 0.5527], ["N", 0.8333, 0.1667, 0.5527], ["Ga", 0.0, 0.5, 0.5091], ["Ga", 0.1667, 0.8333, 0.5091], ["Ga", 0.0, 0.0, 0.5091], ["Ga", 0.1667, 0.3333, 0.5091], ["Ga", 0.3333, 0.6667, 0.5091], ["Ga", 0.3333, 0.1667, 0.5091], ["Ga", 0.5, 0.5, 0.5091], ["Ga", 0.6667, 0.8333, 0.5091], ["Ga", 0.5, 0.0, 0.5091], ["Ga", 0.6667, 0.3333, 0.5091], ["Ga", 0.8333, 0.6667, 0.5091], ["Ga", 0.8333, 0.1667, 0.5091], ["N", 0.1667, 0.6667, 0.4948], ["N", 0.3333, 1.0, 0.4948], ["N", 0.1667, 0.1667, 0.4948], ["N", 0.3333, 0.5, 0.4948], ["N", 0.5, 0.8333, 0.4948], ["N", 0.5, 0.3333, 0.4948], ["N", 0.6667, 0.6667, 0.4948], ["N", 0.8333, 1.0, 0.4948], ["N", 0.6667, 0.1667, 0.4948], ["N", 0.8333, 0.5, 0.4948], ["N", 0.0, 0.8333, 0.4948], ["N", 1.0, 0.3333, 0.4948], ["Ga", 0.1667, 0.6667, 0.4512], ["Ga", 0.3333, 1.0, 0.4512], ["Ga", 0.1667, 0.1667, 0.4512], ["Ga", 0.3333, 0.5, 0.4512], ["Ga", 0.5, 0.8333, 0.4512], ["Ga", 0.5, 0.3333, 0.4512], ["Ga", 0.6667, 0.6667, 0.4512], ["Ga", 0.8333, 1.0, 0.4512], ["Ga", 0.6667, 0.1667, 0.4512], ["Ga", 0.8333, 0.5, 0.4512], ["Ga", 0.0, 0.8333, 0.4512], ["Ga", 1.0, 0.3333, 0.4512], ["N", 0.0, 0.5, 0.437], ["N", 0.1667, 0.8333, 0.437], ["N", 0.0, 0.0, 0.437], ["N", 0.1667, 0.3333, 0.437], ["N", 0.3333, 0.6667, 0.437], ["N", 0.3333, 0.1667, 0.437], ["N", 0.5, 0.5, 0.437], ["N", 0.6667, 0.8333, 0.437], ["N", 0.5, 0.0, 0.437], ["N", 0.6667, 0.3333, 0.437], ["N", 0.8333, 0.6667, 0.437], ["N", 0.8333, 0.1667, 0.437], ["Ga", 0.0, 0.5, 0.3934], ["Ga", 0.1667, 0.8333, 0.3934], ["Ga", 0.0, 0.0, 0.3934], ["Ga", 0.1667, 0.3333, 0.3934], ["Ga", 0.3333, 0.6667, 0.3934], ["Ga", 0.3333, 0.1667, 0.3934], ["Ga", 0.5, 0.5, 0.3934], ["Ga", 0.6667, 0.8333, 0.3934], ["Ga", 0.5, 0.0, 0.3934], ["Ga", 0.6667, 0.3333, 0.3934], ["Ga", 0.8333, 0.6667, 0.3934], ["Ga", 0.8333, 0.1667, 0.3934], ["N", 0.1667, 0.6667, 0.3792], ["N", 0.3333, 1.0, 0.3792], ["N", 0.1667, 0.1667, 0.3792], ["N", 0.3333, 0.5, 0.3792], ["N", 0.5, 0.8333, 0.3792], ["N", 0.5, 0.3333, 0.3792], ["N", 0.6667, 0.6667, 0.3792], ["N", 0.8333, 1.0, 0.3792], ["N", 0.6667, 0.1667, 0.3792], ["N", 0.8333, 0.5, 0.3792], ["N", 0.0, 0.8333, 0.3792], ["N", 1.0, 0.3333, 0.3792], ["H", 0.3333, 1.0, 0.3565], ["H", 0.1667, 0.1667, 0.3565], ["H", 0.3333, 0.5, 0.3565], ["H", 0.5, 0.8333, 0.3565], ["H", 0.6667, 0.6667, 0.3565], ["H", 0.6667, 0.1667, 0.3565], ["H", 0.8333, 0.5, 0.3565], ["H", 0.0, 0.8333, 0.3565], ["H", 1.0, 0.3333, 0.3565], ["Ga", 0.9979, 0.4975, 0.9997], ["Ga", 0.1628, 0.8283, 0.0009], ["Ga", 0.9941, 0.9954, 1.0], ["Ga", 0.1632, 0.3326, 0.9978], ["Ga", 0.3257, 0.6607, 0.0001], ["Ga", 0.3285, 0.1627, 0.9992], ["Ga", 0.4974, 0.4979, 0.9982], ["Ga", 0.6603, 0.8301, 0.9998], ["Ga", 0.4933, 0.9987, 0.0024], ["Ga", 0.6658, 0.3372, 0.0027], ["Ga", 0.8312, 0.6657, 0.9995], ["Ga", 0.8313, 0.1654, 0.0038], ["N", 0.1621, 0.6628, 0.0149], ["N", 0.3275, 0.9985, 0.0151], ["N", 0.1618, 0.1655, 0.0131], ["N", 0.3303, 0.4959, 0.0133], ["N", 0.4932, 0.83, 0.0142], ["N", 0.4941, 0.3304, 0.0138], ["N", 0.6631, 0.6638, 0.0137], ["N", 0.8284, 0.9953, 0.0145], ["N", 0.6629, 0.1662, 0.0153], ["N", 0.8346, 0.5021, 0.015], ["N", 0.9958, 0.8311, 0.0144], ["N", 0.0, 0.3329, 0.0146], ["Ga", 0.1662, 0.6662, 0.058], ["Ga", 0.3323, 0.0002, 0.0582], ["Ga", 0.1661, 0.167, 0.0571], ["Ga", 0.3331, 0.4991, 0.0571], ["Ga", 0.4991, 0.8324, 0.0578], ["Ga", 0.4985, 0.3331, 0.0576], ["Ga", 0.6662, 0.6659, 0.0573], ["Ga", 0.8328, 0.9985, 0.0581], ["Ga", 0.666, 0.1667, 0.0586], ["Ga", 0.8346, 0.5012, 0.0581], ["Ga", 0.9993, 0.8329, 0.0577], ["Ga", 0.0015, 0.3344, 0.058], ["N", 0.0, 0.5, 0.0721], ["N", 0.1667, 0.8333, 0.0721], ["N", 0.0, 0.0, 0.0721], ["N", 0.1667, 0.3333, 0.0721], ["N", 0.3333, 0.6667, 0.0721], ["N", 0.3333, 0.1667, 0.0721], ["N", 0.5, 0.5, 0.0721], ["N", 0.6667, 0.8333, 0.0721], ["N", 0.5, 0.0, 0.0721], ["N", 0.6667, 0.3333, 0.0721], ["N", 0.8333, 0.6667, 0.0721], ["N", 0.8333, 0.1667, 0.0721], ["Ga", 0.0, 0.5, 0.1157], ["Ga", 0.1667, 0.8333, 0.1157], ["Ga", 0.0, 0.0, 0.1157], ["Ga", 0.1667, 0.3333, 0.1157], ["Ga", 0.3333, 0.6667, 0.1157], ["Ga", 0.3333, 0.1667, 0.1157], ["Ga", 0.5, 0.5, 0.1157], ["Ga", 0.6667, 0.8333, 0.1157], ["Ga", 0.5, 0.0, 0.1157], ["Ga", 0.6667, 0.3333, 0.1157], ["Ga", 0.8333, 0.6667, 0.1157], ["Ga", 0.8333, 0.1667, 0.1157], ["N", 0.1667, 0.6667, 0.1299], ["N", 0.3333, 1.0, 0.1299], ["N", 0.1667, 0.1667, 0.1299], ["N", 0.3333, 0.5, 0.1299], ["N", 0.5, 0.8333, 0.1299], ["N", 0.5, 0.3333, 0.1299], ["N", 0.6667, 0.6667, 0.1299], ["N", 0.8333, 1.0, 0.1299], ["N", 0.6667, 0.1667, 0.1299], ["N", 0.8333, 0.5, 0.1299], ["N", 0.0, 0.8333, 0.1299], ["N", 1.0, 0.3333, 0.1299], ["Ga", 0.1667, 0.6667, 0.1735], ["Ga", 0.3333, 1.0, 0.1735], ["Ga", 0.1667, 0.1667, 0.1735], ["Ga", 0.3333, 0.5, 0.1735], ["Ga", 0.5, 0.8333, 0.1735], ["Ga", 0.5, 0.3333, 0.1735], ["Ga", 0.6667, 0.6667, 0.1735], ["Ga", 0.8333, 1.0, 0.1735], ["Ga", 0.6667, 0.1667, 0.1735], ["Ga", 0.8333, 0.5, 0.1735], ["Ga", 0.0, 0.8333, 0.1735], ["Ga", 1.0, 0.3333, 0.1735], ["N", 0.0, 0.5, 0.1877], ["N", 0.1667, 0.8333, 0.1877], ["N", 0.0, 0.0, 0.1877], ["N", 0.1667, 0.3333, 0.1877], ["N", 0.3333, 0.6667, 0.1877], ["N", 0.3333, 0.1667, 0.1877], ["N", 0.5, 0.5, 0.1877], ["N", 0.6667, 0.8333, 0.1877], ["N", 0.5, 0.0, 0.1877], ["N", 0.6667, 0.3333, 0.1877], ["N", 0.8333, 0.6667, 0.1877], ["N", 0.8333, 0.1667, 0.1877], ["Ga", 0.0, 0.5, 0.2313], ["Ga", 0.1667, 0.8333, 0.2313], ["Ga", 0.0, 0.0, 0.2313], ["Ga", 0.1667, 0.3333, 0.2313], ["Ga", 0.3333, 0.6667, 0.2313], ["Ga", 0.3333, 0.1667, 0.2313], ["Ga", 0.5, 0.5, 0.2313], ["Ga", 0.6667, 0.8333, 0.2313], ["Ga", 0.5, 0.0, 0.2313], ["Ga", 0.6667, 0.3333, 0.2313], ["Ga", 0.8333, 0.6667, 0.2313], ["Ga", 0.8333, 0.1667, 0.2313], ["N", 0.1667, 0.6667, 0.2456], ["N", 0.3333, 1.0, 0.2456], ["N", 0.1667, 0.1667, 0.2456], ["N", 0.3333, 0.5, 0.2456], ["N", 0.5, 0.8333, 0.2456], ["N", 0.5, 0.3333, 0.2456], ["N", 0.6667, 0.6667, 0.2456], ["N", 0.8333, 1.0, 0.2456], ["N", 0.6667, 0.1667, 0.2456], ["N", 0.8333, 0.5, 0.2456], ["N", 0.0, 0.8333, 0.2456], ["N", 1.0, 0.3333, 0.2456], ["H", 0.3333, 1.0, 0.2683], ["H", 0.1667, 0.1667, 0.2683], ["H", 0.3333, 0.5, 0.2683], ["H", 0.5, 0.8333, 0.2683], ["H", 0.6667, 0.6667, 0.2683], ["H", 0.6667, 0.1667, 0.2683], ["H", 0.8333, 0.5, 0.2683], ["H", 0.0, 0.8333, 0.2683], ["H", 1.0, 0.3333, 0.2683], ["O", 0.1704, 0.5603, 0.8589], ["O", 0.1358, 0.1306, 0.9096], ["Hf", 0.1943, 0.6372, 0.692], ["O", 0.6528, 0.0283, 0.9129], ["Hf", 0.2776, 0.3725, 0.8158], ["O", 0.1666, 0.927, 0.7784], ["O", 0.687, 0.3485, 0.9619], ["O", 0.5937, 0.7175, 0.721], ["O", 0.385, 0.7644, 0.7185], ["O", 0.2795, 0.4289, 0.7725], ["O", 0.6442, 0.4441, 0.8325], ["Hf", 0.3983, 0.5996, 0.7447], ["O", 0.7139, 0.5362, 0.9041], ["O", 0.8022, 0.599, 0.7882], ["Hf", 0.0667, 0.8813, 0.8168], ["Hf", 0.1361, 0.7288, 0.8759], ["O", 0.5041, 0.0455, 0.7248], ["Hf", 0.3814, 0.6371, 0.8701], ["O", 0.5009, 0.4912, 0.6655], ["Dy", 0.6404, 0.989, 0.8657], ["O", 0.4665, 0.9801, 0.7867], ["O", 0.7131, 0.9942, 0.7841], ["Dy", 0.6807, 0.1312, 0.7533], ["O", 0.7396, 0.9942, 0.7183], ["O", 0.0184, 0.5977, 0.9066], ["O", 0.5199, 0.9767, 0.6641], ["Dy", 0.0404, 0.8579, 0.6927], ["O", 0.2945, 0.7303, 0.9021], ["O", 0.993, 0.9914, 0.958], ["Dy", 0.9756, 0.1641, 0.9306], ["O", 0.6639, 0.2645, 0.7879], ["Dy", 0.9004, 0.6038, 0.7466], ["Hf", 0.0126, 0.3451, 0.8563], ["Dy", 0.4125, 0.0771, 0.6855], ["O", 0.235, 0.0131, 0.7206], ["O", 0.1561, 0.9097, 0.8955], ["Dy", 0.1933, 0.1292, 0.7572], ["O", 0.1612, 0.8344, 0.9605], ["Hf", 0.8386, 0.5054, 0.933], ["O", 0.1496, 0.2251, 0.719], ["Hf", 0.6716, 0.1712, 0.9425], ["O", 0.8292, 0.6677, 0.6677], ["Hf", 0.6576, 0.6019, 0.6955], ["O", 0.4042, 0.2483, 0.8871], ["O", 0.8224, 0.6534, 0.958], ["Dy", 0.4732, 0.8321, 0.9343], ["O", 0.8767, 0.2817, 0.726], ["O", 0.6592, 0.7996, 0.6657], ["O", 0.1538, 0.3357, 0.9554], ["Hf", 0.8843, 0.0371, 0.8144], ["Dy", 0.3049, 0.8749, 0.7496], ["Dy", 0.6747, 0.6536, 0.8173], ["O", 0.9946, 0.0033, 0.6679], ["O", 0.7542, 0.3159, 0.9104], ["Dy", 0.057, 0.3588, 0.7604], ["O", 0.9977, 0.4923, 0.9583], ["O", 0.9912, 0.1097, 0.7721], ["O", 0.7308, 0.4837, 0.7154], ["Hf", 0.8044, 0.4355, 0.8083], ["O", 0.2552, 0.9961, 0.8399], ["O", 0.4964, 0.0138, 0.961], ["Dy", 0.8092, 0.365, 0.6873], ["O", 0.1034, 0.7105, 0.7224], ["O", 0.4969, 0.4906, 0.9568], ["O", 0.3037, 0.6488, 0.9592], ["Hf", 0.2113, 0.1159, 0.8689], ["O", 0.0163, 0.5196, 0.6673], ["Dy", 0.4594, 0.1363, 0.8144], ["O", 0.2018, 0.5037, 0.7221], ["O", 0.8627, 0.1337, 0.8521], ["O", 0.3065, 0.149, 0.9575], ["Hf", 0.565, 0.8662, 0.6933], ["Dy", 0.3381, 0.3324, 0.9269], ["O", 0.4415, 0.4569, 0.7214], ["O", 0.4345, 0.8148, 0.8439], ["O", 0.0326, 0.0191, 0.8401], ["Dy", 0.653, 0.6639, 0.9306], ["O", 0.3192, 0.1955, 0.6658], ["Dy", 0.7698, 0.8608, 0.7528], ["O", 0.8788, 0.8559, 0.7989], ["O", 0.8273, 0.1674, 0.9625], ["O", 0.3215, 0.2295, 0.8008], ["O", 0.3519, 0.6746, 0.665], ["O", 0.6374, 0.8153, 0.9593], ["Hf", 0.5101, 0.831, 0.8016], ["O", 0.3176, 0.5028, 0.9066], ["O", 0.8697, 0.7729, 0.7261], ["O", 0.0675, 0.3186, 0.8127], ["Hf", 0.15, 0.9766, 0.9379], ["O", 0.5591, 0.7528, 0.8954], ["O", 0.8673, 0.3949, 0.8473], ["Hf", 0.3052, 0.3441, 0.689], ["O", 0.8372, 0.2034, 0.6633], ["O", 0.2001, 0.2883, 0.8567], ["Dy", 0.9481, 0.1485, 0.6936], ["O", 0.6917, 0.8661, 0.8322], ["O", 0.1531, 0.3396, 0.6648], ["Dy", 0.6345, 0.3415, 0.8742], ["O", 0.0183, 0.7132, 0.8405], ["O", 0.6112, 0.2742, 0.6648], ["O", 0.2038, 0.84, 0.6674], ["O", 0.4334, 0.5533, 0.8346], ["O", 0.0286, 0.3431, 0.9024], ["O", 0.9532, 0.4718, 0.7766], ["Hf", 0.159, 0.5277, 0.9273], ["O", 0.5734, 0.1374, 0.8528], ["O", 0.5753, 0.7001, 0.7794], ["O", 0.345, 0.7104, 0.7756]]}, "structure_after_r2scan": {"lattice_angstrom": [[9.567, 5.524, 0.0], [-9.567, 5.524, 0.0], [0.0, 0.0, 44.911]], "sites_fractional": [["Ga", 0.0041, 0.5024, 0.6255], ["Ga", 0.1761, 0.8346, 0.6261], ["Ga", 0.9992, 0.9999, 0.6268], ["Ga", 0.1641, 0.3343, 0.6239], ["Ga", 0.3377, 0.6651, 0.6239], ["Ga", 0.3309, 0.1727, 0.6238], ["Ga", 0.5033, 0.5011, 0.6235], ["Ga", 0.6679, 0.8286, 0.6255], ["Ga", 0.5077, 0.9946, 0.623], ["Ga", 0.655, 0.3214, 0.625], ["Ga", 0.8351, 0.6663, 0.6265], ["Ga", 0.8334, 0.1694, 0.6239], ["N", 0.1696, 0.6674, 0.6105], ["N", 0.34, 0.0053, 0.612], ["N", 0.1624, 0.1655, 0.6103], ["N", 0.3345, 0.4973, 0.61], ["N", 0.5033, 0.8284, 0.6092], ["N", 0.4986, 0.3332, 0.6094], ["N", 0.671, 0.6659, 0.6101], ["N", 0.8332, 0.9995, 0.6115], ["N", 0.6668, 0.1642, 0.609], ["N", 0.8303, 0.4946, 0.6129], ["N", 0.0054, 0.8339, 0.6125], ["N", 0.0008, 0.3367, 0.6098], ["Ga", 0.1669, 0.6668, 0.5672], ["Ga", 0.3342, 0.0008, 0.5675], ["Ga", 0.1655, 0.1662, 0.567], ["Ga", 0.3335, 0.4996, 0.5668], ["Ga", 0.5008, 0.8324, 0.5665], ["Ga", 0.5001, 0.3335, 0.5665], ["Ga", 0.6676, 0.6669, 0.567], ["Ga", 0.8333, 0.9997, 0.5677], ["Ga", 0.6669, 0.1667, 0.5664], ["Ga", 0.8328, 0.4993, 0.5682], ["Ga", 0.0008, 0.8336, 0.5681], ["Ga", 0.0002, 0.3342, 0.5668], ["N", 0.0, 0.5, 0.5527], ["N", 0.1667, 0.8333, 0.5527], ["N", 0.0, 0.0, 0.5527], ["N", 0.1667, 0.3333, 0.5527], ["N", 0.3333, 0.6667, 0.5527], ["N", 0.3333, 0.1667, 0.5527], ["N", 0.5, 0.5, 0.5527], ["N", 0.6667, 0.8333, 0.5527], ["N", 0.5, 0.0, 0.5527], ["N", 0.6667, 0.3333, 0.5527], ["N", 0.8333, 0.6667, 0.5527], ["N", 0.8333, 0.1667, 0.5527], ["Ga", 0.0, 0.5, 0.5091], ["Ga", 0.1667, 0.8333, 0.5091], ["Ga", 0.0, 0.0, 0.5091], ["Ga", 0.1667, 0.3333, 0.5091], ["Ga", 0.3333, 0.6667, 0.5091], ["Ga", 0.3333, 0.1667, 0.5091], ["Ga", 0.5, 0.5, 0.5091], ["Ga", 0.6667, 0.8333, 0.5091], ["Ga", 0.5, 0.0, 0.5091], ["Ga", 0.6667, 0.3333, 0.5091], ["Ga", 0.8333, 0.6667, 0.5091], ["Ga", 0.8333, 0.1667, 0.5091], ["N", 0.1667, 0.6667, 0.4948], ["N", 0.3333, 1.0, 0.4948], ["N", 0.1667, 0.1667, 0.4948], ["N", 0.3333, 0.5, 0.4948], ["N", 0.5, 0.8333, 0.4948], ["N", 0.5, 0.3333, 0.4948], ["N", 0.6667, 0.6667, 0.4948], ["N", 0.8333, 1.0, 0.4948], ["N", 0.6667, 0.1667, 0.4948], ["N", 0.8333, 0.5, 0.4948], ["N", 0.0, 0.8333, 0.4948], ["N", 1.0, 0.3333, 0.4948], ["Ga", 0.1667, 0.6667, 0.4512], ["Ga", 0.3333, 1.0, 0.4512], ["Ga", 0.1667, 0.1667, 0.4512], ["Ga", 0.3333, 0.5, 0.4512], ["Ga", 0.5, 0.8333, 0.4512], ["Ga", 0.5, 0.3333, 0.4512], ["Ga", 0.6667, 0.6667, 0.4512], ["Ga", 0.8333, 1.0, 0.4512], ["Ga", 0.6667, 0.1667, 0.4512], ["Ga", 0.8333, 0.5, 0.4512], ["Ga", 0.0, 0.8333, 0.4512], ["Ga", 1.0, 0.3333, 0.4512], ["N", 0.0, 0.5, 0.437], ["N", 0.1667, 0.8333, 0.437], ["N", 0.0, 0.0, 0.437], ["N", 0.1667, 0.3333, 0.437], ["N", 0.3333, 0.6667, 0.437], ["N", 0.3333, 0.1667, 0.437], ["N", 0.5, 0.5, 0.437], ["N", 0.6667, 0.8333, 0.437], ["N", 0.5, 0.0, 0.437], ["N", 0.6667, 0.3333, 0.437], ["N", 0.8333, 0.6667, 0.437], ["N", 0.8333, 0.1667, 0.437], ["Ga", 0.0, 0.5, 0.3934], ["Ga", 0.1667, 0.8333, 0.3934], ["Ga", 0.0, 0.0, 0.3934], ["Ga", 0.1667, 0.3333, 0.3934], ["Ga", 0.3333, 0.6667, 0.3934], ["Ga", 0.3333, 0.1667, 0.3934], ["Ga", 0.5, 0.5, 0.3934], ["Ga", 0.6667, 0.8333, 0.3934], ["Ga", 0.5, 0.0, 0.3934], ["Ga", 0.6667, 0.3333, 0.3934], ["Ga", 0.8333, 0.6667, 0.3934], ["Ga", 0.8333, 0.1667, 0.3934], ["N", 0.1667, 0.6667, 0.3792], ["N", 0.3333, 1.0, 0.3792], ["N", 0.1667, 0.1667, 0.3792], ["N", 0.3333, 0.5, 0.3792], ["N", 0.5, 0.8333, 0.3792], ["N", 0.5, 0.3333, 0.3792], ["N", 0.6667, 0.6667, 0.3792], ["N", 0.8333, 1.0, 0.3792], ["N", 0.6667, 0.1667, 0.3792], ["N", 0.8333, 0.5, 0.3792], ["N", 0.0, 0.8333, 0.3792], ["N", 1.0, 0.3333, 0.3792], ["H", 0.3333, 1.0, 0.3565], ["H", 0.1667, 0.1667, 0.3565], ["H", 0.3333, 0.5, 0.3565], ["H", 0.5, 0.8333, 0.3565], ["H", 0.6667, 0.6667, 0.3565], ["H", 0.6667, 0.1667, 0.3565], ["H", 0.8333, 0.5, 0.3565], ["H", 0.0, 0.8333, 0.3565], ["H", 1.0, 0.3333, 0.3565], ["Ga", 0.0007, 0.5003, 0.9992], ["Ga", 0.1646, 0.8315, 0.0008], ["Ga", 0.9959, 0.9987, 0.9998], ["Ga", 0.1654, 0.335, 0.9975], ["Ga", 0.3283, 0.664, 0.9994], ["Ga", 0.331, 0.166, 0.9992], ["Ga", 0.4995, 0.5003, 0.9981], ["Ga", 0.663, 0.8322, 0.9998], ["Ga", 0.4961, 0.0021, 0.0018], ["Ga", 0.6687, 0.3403, 0.0023], ["Ga", 0.8333, 0.6682, 0.9992], ["Ga", 0.8341, 0.1687, 0.0038], ["N", 0.1647, 0.6658, 0.0146], ["N", 0.3305, 0.0015, 0.0148], ["N", 0.1642, 0.1681, 0.0132], ["N", 0.3324, 0.4989, 0.0131], ["N", 0.4957, 0.8331, 0.0139], ["N", 0.497, 0.3331, 0.0137], ["N", 0.6651, 0.6657, 0.0137], ["N", 0.8304, 0.9982, 0.0145], ["N", 0.6653, 0.1691, 0.0152], ["N", 0.8376, 0.505, 0.0148], ["N", 0.9975, 0.834, 0.0143], ["N", 0.0029, 0.3362, 0.0145], ["Ga", 0.1665, 0.6664, 0.0577], ["Ga", 0.3327, 0.0005, 0.058], ["Ga", 0.1663, 0.1674, 0.057], ["Ga", 0.3332, 0.4995, 0.0569], ["Ga", 0.4992, 0.8328, 0.0575], ["Ga", 0.4989, 0.3334, 0.0575], ["Ga", 0.6665, 0.666, 0.0572], ["Ga", 0.8331, 0.9988, 0.058], ["Ga", 0.6661, 0.1669, 0.0585], ["Ga", 0.835, 0.5016, 0.0579], ["Ga", 0.9993, 0.8332, 0.0576], ["Ga", 0.002, 0.3351, 0.0579], ["N", 0.0, 0.5, 0.0721], ["N", 0.1667, 0.8333, 0.0721], ["N", 0.0, 0.0, 0.0721], ["N", 0.1667, 0.3333, 0.0721], ["N", 0.3333, 0.6667, 0.0721], ["N", 0.3333, 0.1667, 0.0721], ["N", 0.5, 0.5, 0.0721], ["N", 0.6667, 0.8333, 0.0721], ["N", 0.5, 0.0, 0.0721], ["N", 0.6667, 0.3333, 0.0721], ["N", 0.8333, 0.6667, 0.0721], ["N", 0.8333, 0.1667, 0.0721], ["Ga", 0.0, 0.5, 0.1157], ["Ga", 0.1667, 0.8333, 0.1157], ["Ga", 0.0, 0.0, 0.1157], ["Ga", 0.1667, 0.3333, 0.1157], ["Ga", 0.3333, 0.6667, 0.1157], ["Ga", 0.3333, 0.1667, 0.1157], ["Ga", 0.5, 0.5, 0.1157], ["Ga", 0.6667, 0.8333, 0.1157], ["Ga", 0.5, 0.0, 0.1157], ["Ga", 0.6667, 0.3333, 0.1157], ["Ga", 0.8333, 0.6667, 0.1157], ["Ga", 0.8333, 0.1667, 0.1157], ["N", 0.1667, 0.6667, 0.1299], ["N", 0.3333, 1.0, 0.1299], ["N", 0.1667, 0.1667, 0.1299], ["N", 0.3333, 0.5, 0.1299], ["N", 0.5, 0.8333, 0.1299], ["N", 0.5, 0.3333, 0.1299], ["N", 0.6667, 0.6667, 0.1299], ["N", 0.8333, 1.0, 0.1299], ["N", 0.6667, 0.1667, 0.1299], ["N", 0.8333, 0.5, 0.1299], ["N", 0.0, 0.8333, 0.1299], ["N", 1.0, 0.3333, 0.1299], ["Ga", 0.1667, 0.6667, 0.1735], ["Ga", 0.3333, 1.0, 0.1735], ["Ga", 0.1667, 0.1667, 0.1735], ["Ga", 0.3333, 0.5, 0.1735], ["Ga", 0.5, 0.8333, 0.1735], ["Ga", 0.5, 0.3333, 0.1735], ["Ga", 0.6667, 0.6667, 0.1735], ["Ga", 0.8333, 1.0, 0.1735], ["Ga", 0.6667, 0.1667, 0.1735], ["Ga", 0.8333, 0.5, 0.1735], ["Ga", 0.0, 0.8333, 0.1735], ["Ga", 1.0, 0.3333, 0.1735], ["N", 0.0, 0.5, 0.1877], ["N", 0.1667, 0.8333, 0.1877], ["N", 0.0, 0.0, 0.1877], ["N", 0.1667, 0.3333, 0.1877], ["N", 0.3333, 0.6667, 0.1877], ["N", 0.3333, 0.1667, 0.1877], ["N", 0.5, 0.5, 0.1877], ["N", 0.6667, 0.8333, 0.1877], ["N", 0.5, 0.0, 0.1877], ["N", 0.6667, 0.3333, 0.1877], ["N", 0.8333, 0.6667, 0.1877], ["N", 0.8333, 0.1667, 0.1877], ["Ga", 0.0, 0.5, 0.2313], ["Ga", 0.1667, 0.8333, 0.2313], ["Ga", 0.0, 0.0, 0.2313], ["Ga", 0.1667, 0.3333, 0.2313], ["Ga", 0.3333, 0.6667, 0.2313], ["Ga", 0.3333, 0.1667, 0.2313], ["Ga", 0.5, 0.5, 0.2313], ["Ga", 0.6667, 0.8333, 0.2313], ["Ga", 0.5, 0.0, 0.2313], ["Ga", 0.6667, 0.3333, 0.2313], ["Ga", 0.8333, 0.6667, 0.2313], ["Ga", 0.8333, 0.1667, 0.2313], ["N", 0.1667, 0.6667, 0.2456], ["N", 0.3333, 1.0, 0.2456], ["N", 0.1667, 0.1667, 0.2456], ["N", 0.3333, 0.5, 0.2456], ["N", 0.5, 0.8333, 0.2456], ["N", 0.5, 0.3333, 0.2456], ["N", 0.6667, 0.6667, 0.2456], ["N", 0.8333, 1.0, 0.2456], ["N", 0.6667, 0.1667, 0.2456], ["N", 0.8333, 0.5, 0.2456], ["N", 0.0, 0.8333, 0.2456], ["N", 1.0, 0.3333, 0.2456], ["H", 0.3333, 1.0, 0.2683], ["H", 0.1667, 0.1667, 0.2683], ["H", 0.3333, 0.5, 0.2683], ["H", 0.5, 0.8333, 0.2683], ["H", 0.6667, 0.6667, 0.2683], ["H", 0.6667, 0.1667, 0.2683], ["H", 0.8333, 0.5, 0.2683], ["H", 0.0, 0.8333, 0.2683], ["H", 1.0, 0.3333, 0.2683], ["O", 0.1808, 0.5738, 0.8605], ["O", 0.1409, 0.1397, 0.9092], ["Hf", 0.1973, 0.6351, 0.6927], ["O", 0.6773, 0.0404, 0.9129], ["Hf", 0.2931, 0.3842, 0.8167], ["O", 0.1993, 0.9492, 0.7806], ["O", 0.6953, 0.3546, 0.9617], ["O", 0.6016, 0.7221, 0.7214], ["O", 0.3904, 0.763, 0.7179], ["O", 0.2939, 0.4197, 0.7714], ["O", 0.6549, 0.4546, 0.8332], ["Hf", 0.4066, 0.5988, 0.7448], ["O", 0.722, 0.5434, 0.9035], ["O", 0.7972, 0.5941, 0.7861], ["Hf", 0.0806, 0.8873, 0.8169], ["Hf", 0.1487, 0.7463, 0.8756], ["O", 0.5225, 0.0387, 0.7228], ["Hf", 0.3924, 0.6505, 0.8702], ["O", 0.5052, 0.4915, 0.6647], ["Dy", 0.6548, 0.9998, 0.8655], ["O", 0.4817, 0.9796, 0.785], ["O", 0.7251, 0.9932, 0.784], ["Dy", 0.6918, 0.1321, 0.7541], ["O", 0.7557, 0.9983, 0.7194], ["O", 0.0289, 0.6123, 0.9064], ["O", 0.5219, 0.9723, 0.6636], ["Dy", 0.0538, 0.8689, 0.6939], ["O", 0.3078, 0.7478, 0.9015], ["O", 0.9958, 0.0001, 0.9579], ["Dy", 0.9778, 0.1716, 0.9296], ["O", 0.6616, 0.2612, 0.7881], ["Dy", 0.9034, 0.602, 0.7456], ["Hf", 0.0253, 0.3596, 0.8554], ["Dy", 0.4193, 0.0761, 0.6849], ["O", 0.2535, 0.0214, 0.7215], ["O", 0.1563, 0.9188, 0.8963], ["Dy", 0.2151, 0.1494, 0.7591], ["O", 0.163, 0.8425, 0.9606], ["Hf", 0.847, 0.5137, 0.9322], ["O", 0.1602, 0.2244, 0.719], ["Hf", 0.6809, 0.1794, 0.942], ["O", 0.8332, 0.6748, 0.6675], ["Hf", 0.6601, 0.6056, 0.6944], ["O", 0.4106, 0.2553, 0.8873], ["O", 0.8246, 0.6569, 0.9578], ["Dy", 0.4856, 0.8406, 0.934], ["O", 0.8844, 0.2858, 0.7267], ["O", 0.6581, 0.8016, 0.6663], ["O", 0.158, 0.3382, 0.9552], ["Hf", 0.8917, 0.0337, 0.8148], ["Dy", 0.316, 0.8789, 0.7489], ["Dy", 0.6873, 0.6586, 0.8174], ["O", 0.9992, 0.006, 0.6682], ["O", 0.7629, 0.3244, 0.91], ["Dy", 0.0684, 0.3675, 0.7618], ["O", 0.0054, 0.4999, 0.9577], ["O", 0.0127, 0.1276, 0.7755], ["O", 0.7358, 0.488, 0.7141], ["Hf", 0.8029, 0.4343, 0.8075], ["O", 0.2612, 0.9886, 0.8428], ["O", 0.5056, 0.0211, 0.9602], ["Dy", 0.8122, 0.3622, 0.6878], ["O", 0.1128, 0.7164, 0.7231], ["O", 0.5001, 0.4937, 0.9568], ["O", 0.3119, 0.6584, 0.9585], ["Hf", 0.2183, 0.1211, 0.8693], ["O", 0.0167, 0.5189, 0.6679], ["Dy", 0.4567, 0.1225, 0.8143], ["O", 0.2066, 0.504, 0.7233], ["O", 0.8766, 0.1442, 0.8501], ["O", 0.3117, 0.1572, 0.9575], ["Hf", 0.5757, 0.8775, 0.6952], ["Dy", 0.3393, 0.3396, 0.9267], ["O", 0.4505, 0.4606, 0.7204], ["O", 0.4479, 0.8272, 0.8434], ["O", 0.0426, 0.021, 0.8404], ["Dy", 0.655, 0.6649, 0.9303], ["O", 0.3233, 0.1936, 0.6655], ["Dy", 0.777, 0.8576, 0.7529], ["O", 0.8922, 0.8568, 0.7982], ["O", 0.8356, 0.1784, 0.9627], ["O", 0.3329, 0.2328, 0.8045], ["O", 0.3424, 0.662, 0.6642], ["O", 0.6437, 0.818, 0.9594], ["Hf", 0.5189, 0.8297, 0.8015], ["O", 0.3293, 0.5167, 0.9065], ["O", 0.8852, 0.7799, 0.7268], ["O", 0.0993, 0.3639, 0.813], ["Hf", 0.153, 0.9858, 0.9384], ["O", 0.5699, 0.7653, 0.8953], ["O", 0.8739, 0.399, 0.8462], ["Hf", 0.3109, 0.3428, 0.6886], ["O", 0.8397, 0.2001, 0.664], ["O", 0.2056, 0.2933, 0.8562], ["Dy", 0.9585, 0.1532, 0.6944], ["O", 0.7034, 0.8691, 0.8326], ["O", 0.1562, 0.3365, 0.6651], ["Dy", 0.6389, 0.3463, 0.874], ["O", 0.0263, 0.7176, 0.84], ["O", 0.6147, 0.2723, 0.6649], ["O", 0.2094, 0.8445, 0.6674], ["O", 0.4458, 0.5671, 0.8347], ["O", 0.0389, 0.3549, 0.902], ["O", 0.953, 0.4711, 0.7765], ["Hf", 0.1661, 0.5407, 0.926], ["O", 0.5807, 0.1421, 0.8527], ["O", 0.5839, 0.6999, 0.7795], ["O", 0.3521, 0.7078, 0.7757]]}, "definitions": "The barrier for holes is the channel's valence edge less the insulator's, and that for electrons is the insulator's conduction edge less the channel's. By our own rule, the glass's valence edge passes over one filled level for every 20 anions, which in oxides usually puts it 0.2 to 0.7 eV under the highest, and with nitrogen can put it further. Its conduction edge passes over up to as many empty levels that are spread over fewer than ten atoms.", "run_times": ["r²SCAN and HSE06 on the channel's crystal in our DFT code (4 atoms): 11 s on 16 vCPUs (Intel Xeon).", "melt, quench and vibrations of the glass with PET-MAD, 6 runs (99 atoms): 1,688 to 2,262 s each on 4 vCPUs (AMD EPYC).", "r²SCAN relaxation of the glass in our DFT code, 6 runs (99 atoms): 169 to 679 s each on 16 vCPUs (Intel Xeon).", "levels of the glass in our DFT code, once with HSE06 and twice with dielectric-dependent PBE0, 6 runs (99 atoms): 521 to 1,152 s each on 16 vCPUs (Intel Xeon).", "melt and quench of the insulator on the channel with PET-MAD, 10 runs (276 atoms): 483 to 1,301 s each on 16 vCPUs (AMD EPYC, Intel Xeon).", "r²SCAN relaxation of the stack in our DFT code, 10 runs (366 atoms): 375 to 997 s each on 16 vCPUs (Intel Xeon)."]}